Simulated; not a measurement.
{"formula": "NiS2", "space_group": "Pa-3", "property": "relaxed structure and ground state", "method": {"name": "PBE", "program": "dft", "in_general": "The crystal is relaxed with density functional theory in a plane-wave PAW code, using PBE, a GGA functional, with spin. DFT starts from a learned potential's guess (PET-MAD or PET-OMat) where that lies near the starting structure, and from the starting structure too where the guess goes far. A few collinear magnetic orders are tried wherever a moment survives, and the relaxation keeps the starting symmetry unless such an order lowers it. All this is at 0 K, for perfectly ordered crystals, without zero-point energy, spin–orbit coupling, a Hubbard U or long-range dispersion forces.", "caveats": ["The ground state's runs didn't search the filling of the open d or f shell, so a state of lower energy, perhaps with a gap, may have been missed."]}, "values": {"volume_Å3_per_atom": 14.94, "density_g_per_cm3": 4.55, "formation_energy_eV_per_atom": -0.252, "band_gap_eV": 0.0, "magnetic_order": "antiferromagnetic", "net_spin_moment_μB_per_formula_unit": 0.0, "largest_atomic_spin_moment_μB": 0.66}, "structure": {"cell": {"a": 5.638}, "sites": [["Ni", "4a", 0, 0, 0], ["S", "8c", 0.3929, 0.3929, 0.3929]], "relaxed_in": "PBE", "starting_structure": "a measured one from the Crystallography Open Database", "before_relaxation": {"space_group": "Pa-3", "cell": {"a": 5.686}, "sites": [["Ni", "4a", 0, 0, 0], ["S", "8c", 0.3948, 0.3948, 0.3948]]}}, "measured": ["Measured at 295 K: a = 5.686 Å (Zeitschrift für Kristallographie 186, 213, 1989; COD 9008392). The relaxed volume is 2.5% smaller. In the measured cell, the relaxed fractional coordinates put every atom within 0.02 Å of its measured place."], "notes_on_the_results": {"notes": ["Relaxed NiS₂: space group Pa-3, 12 atoms in the primitive cell, 14.94 Å³ per atom, 4.55 g/cm³", "Neighbours: Ni has 6 S at 2.37 Å [NiS₆ octahedron, angles 86 to 94°]. S has 1 S at 2.09 Å and 3 Ni at 2.37 Å. The shortest Ni–Ni distance is 3.99 Å.", "Formation energy: −0.252 eV per atom, from ferromagnetic fcc Ni (space group Fm-3m) and orthorhombic S₈ (space group Fddd).", "Magnetism: antiferromagnetic, with no net moment. Spins are opposed in 2/3 of the Ni–Ni pairs at 3.99 Å and in none at 5.64 Å. The spins form alternating (100) layers, 2.8 Å apart. The moments within atomic spheres, whose radii are about 0.4 of each atom's shortest bond and so grow with it, are Ni ±0.66 μB. A first search missed these moments, which only some starts reach. DFT often gives such a metal moments that the real one lacks, so these may not be real.", "This is the lowest state found from ten collinear starts. On the structure relaxed from parallel spins, rougher runs with fewer k-points give the states these energies in meV per Ni, by the share of Ni–Ni pairs that are opposed: this order (2/3 at 3.97 Å and none at 5.62 Å), −16.9; half at 3.97 Å and none at 5.62 Å (0.4 to 0.7 μB on Ni), −10.2; 2/3 at 3.97 Å and 1/3 at 5.62 Å, −7.1; no moments, 0. With each relaxed and with the full k-points, this state lies 18.8 meV per Ni below the state without moments.", "This order strains the crystal by up to 1.2% and shifts atoms by up to 0.01 Å, which is averaged out in the structure above. Before that averaging, Ni has 6 S (4 at 2.36 and 2 at 2.41 Å).", "Band gap (PBE): none, so it is a metal. The density of states at the Fermi level, averaged over about 0.1 eV, is 0.47 per eV per atom."]}, "run_times": {"this_calculation": ["PBE single point, 9 runs (12 atoms): from 3 s (250 k-points, light settings) to 43 s (54 k-points, spin-polarised) on 4 vCPUs, summing to 2.2 min.", "PBE single point, 6 runs (spin-polarised): from 15 s to 84 s (both of those: 24 atoms, 128 k-points, light settings) on 16 vCPUs, summing to 3.2 min.", "PBE relaxation, 2 runs (12 atoms, 250 k-points, 5 steps): 12 to 20 s each on 4 vCPUs.", "PBE relaxation (12 atoms, 250 k-points, spin-polarised, 6 steps): 40 s on 16 vCPUs (AMD EPYC).", "PBE single point with band energies (12 atoms, 490 k-points, bands at 356 k-points, spin-polarised): 26 s on 16 vCPUs (AMD EPYC).", "Together these used 80 vCPU-minutes."]}}